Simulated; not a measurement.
{"formula": "Cr3B4", "space_group": "Immm", "property": "magnetic ground state among collinear orders", "method": {"name": "r²SCAN", "program": "dft", "known_error": "On metals of V to Ni other than oxides and halides in our tests, it told rightly whether a magnet has a net moment or is an antiferromagnet in 82 of 96, made strong magnets' net moments 14% too large on average, and gave moments to 13 of 22 that have no magnetic order."}, "notes": ["The moments are spins alone, and a site's is that within a sphere whose radius is about 0.4 of its atom's shortest bond.", "A label such as Cr1 counts that element's sites, in the structure's order.", "r²SCAN puts the magnetic metals Cr, Fe and Co too low in energy beside many of their compounds, so one that has been made can seem unstable, most of all where that element is among its competing phases.", "r²SCAN can give a metal moments that are too large, or that the real one lacks, and can choose the wrong order."], "caution": "Some of these results are doubtful; see the notes after them.", "structure": {"cell": {"a": 2.913, "b": 3.066, "c": 12.849}, "sites": [["Cr", "2a", 0, 0, 0], ["Cr", "4j", 0.5, 0, 0.1853], ["B", "4i", 0, 0, 0.4337], ["B", "4j", 0.5, 0, 0.3592]], "relaxed_in": "r²SCAN", "starting_structure": "a measured one from the Crystallography Open Database"}, "values": {"magnetic_order": "antiferromagnetic", "kind_of_order_is_decided_in_this_method": true, "net_moment_μB_per_formula_unit": 0.0, "site_moments_μB": {"Cr1": [1.48, -1.48], "Cr2": [1.48, -1.48], "B2": [0.04, -0.04]}, "list_of_orders": [{"order": "the ground state's order (spins opposed in half of the Cr2–Cr2 pairs at 2.69 Å, half of the Cr1–Cr2 pairs at 2.79 Å and none of the Cr1–Cr1 pairs at 3.07 Å)", "energy_meV_per_magnetic_atom": -59}, {"order": "spins opposed in half of the Cr2–Cr2 pairs at 2.69 Å, half of the Cr1–Cr2 pairs at 2.79 Å and all of the Cr1–Cr1 pairs at 3.07 Å", "energy_meV_per_magnetic_atom": -16.5}, {"order": "spins opposed in all of the Cr2–Cr2 pairs at 2.69 Å, all of the Cr1–Cr2 pairs at 2.79 Å and none of the Cr1–Cr1 pairs at 3.07 Å", "energy_meV_per_magnetic_atom": -3.0}, {"order": "parallel spins (0.5 to 1.7 μB on Cr)", "energy_meV_per_magnetic_atom": 0}]}, "ground_state": {"method": "r²SCAN", "program": "dft", "energy_above_hull_meV_per_atom": 11}, "notes_on_the_results": {"notes": ["By their coarse meshes of k-points, the list's energies can be several meV off.", "Spins are opposed in half of the Cr2–Cr2 pairs at 2.69 Å and in half of the Cr1–Cr2 pairs at 2.79 Å.", "This is the lowest state found from 25 collinear starts. The list's distances and energies, per Cr, are from rougher runs with fewer k-points, on one structure close to the final one. With the two compared states relaxed and with the full k-points, this state lies 28 meV per Cr below parallel spins. The list leaves out further states, from +3.4 up.", "In its magnetic order, a distortion strains the crystal by up to 0.5%, which is averaged out in the structure that is given."]}}